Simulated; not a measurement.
{"formula": "SrCl2", "space_group": "Fm-3m", "property": "relaxed structure and ground state", "method": {"name": "r²SCAN", "program": "dft", "in_general": "The crystal is relaxed with density functional theory in a plane-wave PAW code, using r²SCAN, a meta-GGA functional, with spin. DFT starts from a learned potential's guess (PET-MAD or PET-OMat) where that lies near the starting structure, and from the starting structure too where the guess goes far. A few collinear magnetic orders are tried wherever a moment survives, and the relaxation keeps the starting symmetry unless such an order lowers it. All this is at 0 K, for perfectly ordered crystals, without zero-point energy, spin–orbit coupling, a Hubbard U or long-range dispersion forces."}, "values": {"volume_Å3_per_atom": 28.52, "density_g_per_cm3": 3.08, "formation_energy_eV_per_atom": -2.853, "cohesive_energy_eV_per_atom": 4.32, "band_gap_eV": 5.94, "least_direct_gap_eV": 5.99, "magnetic_order": "none"}, "structure": {"cell": {"a": 6.995}, "sites": [["Sr", "4a", 0, 0, 0], ["Cl", "8c", 0.25, 0.25, 0.25]], "relaxed_in": "r²SCAN", "starting_structure": "a measured one from the Crystallography Open Database", "before_relaxation": {"space_group": "Fm-3m", "cell": {"a": 6.971}, "sites": [["Sr", "4a", 0, 0, 0], ["Cl", "8c", 0.25, 0.25, 0.25]]}}, "measured": ["Measured at an unlisted temperature: a = 6.971 Å (Brauer and Müller, Zeitschrift für anorganische und allgemeine Chemie 295, 218, 1958; COD 1541509). The relaxed volume is 1.0% larger."], "notes_on_the_results": {"notes": ["Relaxed SrCl₂: space group Fm-3m, 3 atoms in the primitive cell, 28.52 Å³ per atom, 3.08 g/cm³", "Neighbours: Sr has 8 Cl at 3.03 Å [SrCl₈ cube]. Cl has 4 Sr at 3.03 Å.", "Formation energy: −2.853 eV per atom, from fcc Sr (space group Fm-3m, ferromagnetic in r²SCAN, unlike the real metal; the moments lower it by about 8 meV per atom) and Cl₂ molecules.", "Magnetism: no moments survive from a start with parallel spins.", "Band gap (r²SCAN): 5.94 eV, indirect, from X to Γ. The least direct gap is 5.99 eV, at X."]}, "run_times": {"this_calculation": ["r²SCAN single point, 2 runs (3 atoms): 3 s (5×5×5 k-mesh, spin-polarised) and 4 s (432 k-points) on 4 vCPUs (Intel Xeon).", "r²SCAN relaxation (3 atoms, 5×5×5 k-mesh, 3 steps): 6 s on 4 vCPUs (Intel Xeon).", "r²SCAN single point with band energies, 2 runs (3 atoms, 5×5×5 k-mesh): 1 s (bands at 18 k-points) and 2 s (bands at 47 k-points) on 4 vCPUs (Intel Xeon).", "Together these used 64 vCPU-seconds."]}}